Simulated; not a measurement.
{"formula": "CrCo2Ni", "space_group": "P4/mmm", "property": "magnetic ground state among collinear orders", "method": {"name": "r²SCAN", "program": "dft", "known_error": "On metals of V to Ni other than oxides and halides in our tests, it told rightly whether a magnet has a net moment or is an antiferromagnet in 82 of 96, made strong magnets' net moments 14% too large on average, and gave moments to 13 of 22 that have no magnetic order. Its competing phases and elements may have used any of our builds. Put on one zero, their energies agreed within 0.13 meV per atom in nine of ten, but about one magnetic run in fifty ended in another state."}, "notes": ["The moments are spins alone, and a site's is that within a sphere whose radius is about 0.4 of its atom's shortest bond.", "The polarisation is averaged over about 0.1 eV.", "Moments that are too large can reverse the polarisation's sign, as they do in iron.", "r²SCAN puts the magnetic metals Cr, Fe and Co too low in energy beside many of their compounds, so one that has been made can seem unstable, most of all where that element is among its competing phases.", "In our tests r²SCAN made most magnetic metals' net moments too large, a few by over half. A weak moment can be several times too large, and even a large one may not be real."], "caution": "Some of these results are doubtful; see the notes after them.", "structure": {"cell": {"a": 3.497, "c": 3.632}, "sites": [["Cr", "1a", 0, 0, 0], ["Co", "2e", 0, 0.5, 0.5], ["Ni", "1c", 0.5, 0.5, 0]], "relaxed_in": "r²SCAN", "starting_structure": "a calculated one from the Alexandria database"}, "values": {"magnetic_order": "ferrimagnetic", "kind_of_order_is_decided_in_this_method": true, "net_moment_μB_per_formula_unit": 0.12, "magnetisation_T": 0.032, "site_moments_μB": {"Cr": 2.75, "Co": -1.48, "Ni": -0.14}, "spin_polarisation_at_fermi_level_percent": 90, "list_of_orders": [{"order": "the ground state's order (spins opposed in none of the Co–Co pairs at 2.47 Å, all of the Co–Cr pairs at 2.52 Å and none of the Cr–Cr pairs at 3.63 Å)", "energy_meV_per_magnetic_atom": -134}, {"order": "spins opposed in half of the Co–Co pairs at 2.47 Å, half of the Co–Cr pairs at 2.52 Å and all of the Cr–Cr pairs at 3.63 Å", "energy_meV_per_magnetic_atom": -10.1}, {"order": "spins opposed in half of the Co–Co pairs at 2.47 Å, half of the Co–Cr pairs at 2.52 Å and none of the Cr–Cr pairs at 3.63 Å", "energy_meV_per_magnetic_atom": -0.4}, {"order": "parallel spins (2.0 μB on Cr)", "energy_meV_per_magnetic_atom": 0}, {"order": "spins opposed in all of the Co–Co pairs at 2.47 Å, half of the Co–Cr pairs at 2.52 Å and all of the Cr–Cr pairs at 3.63 Å", "energy_meV_per_magnetic_atom": 80}]}, "ground_state": {"method": "r²SCAN", "program": "dft", "energy_above_hull_meV_per_atom": 131}, "notes_on_the_results": {"notes": ["By their coarse meshes of k-points, the list's energies can be several meV off.", "Spins are parallel out to 2.47 Å, and opposed in all of the Co–Cr pairs at 2.52 Å and in none of the Co–Co pairs at 3.50 Å.", "This is the lowest state found from 17 collinear starts. The list's distances and energies, per Cr or Co atom, are from rougher runs with fewer k-points, on one structure close to the final one. With the two compared states relaxed and with the full k-points, this state lies 130 meV per Cr or Co atom below parallel spins."]}}